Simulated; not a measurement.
{"formula": "Cu2FeSnSe4", "space_group": "I-42m", "property": "surface energy and band edges", "of": {"face": "(1 0 1)", "terminations": ["Sn, with Se at 0.66 Å beneath it as cut", "Se, with Cu at 0.62 Å beneath it as cut"]}, "method": {"name": "r²SCAN on a slab, with HSE06 for the band edges that are marked so", "program": "dft", "known_error": "Magnets with a gap are untested, and on ten faces of other crystals ionisation energies were on average 0.8 eV too low in r²SCAN and 0.4 eV off in HSE06, and up to 1.7 and 1.1 too low."}, "notes": ["The slab was started in the crystal's magnetic order, and no other was tried at the face.", "The band edges given are the crystal's own.", "The surface stress is rough: in our test on one face of a metal, it went from 0.8 to 1.9 N/m with the mesh and the thickness.", "The moments are sizes, for each element's outermost atoms, however deep those lie. Each is within a sphere whose radius is about 0.4 of its atom's shortest bond, so a change in that bond at the face changes the value by that alone.", "The cut breaks 5.5 Cu–Se (2.41 Å) and 5.5 Sn–Se (2.60 Å) bonds per nm², for the two new faces together.", "The slab's two sides differ, so its energy and stress are their means, and any pair of numbers is in the order of the terminations.", "The slab's atoms weren't shaken in DFT, so any distortion that orders the orbitals at the face may have been missed. In our tests with a U on six faces whose ions have a choice of orbitals, shaking lowered two surface energies, by 12 and 23%.", "The slab is bare and stoichiometric. A learned potential (PET-OMat) chose its cut and starting positions, from which r²SCAN relaxed it, with its middle held. A reconstruction may have been missed.", "The values leave out spin–orbit coupling.", "The remaining notes are on the crystal's structure and ground state.", "r²SCAN can choose the wrong magnetic order, or give one to a crystal that really has none."], "caution": "Some of these results are doubtful; see the notes after them.", "values": {"mean_surface_energy_J_per_m2": 0.6, "ionisation_energy_eV": [4.53, 6.14], "electron_affinity_eV": [4.22, 5.83], "ionisation_energy_hse06_eV": [5.12, 6.13], "electron_affinity_hse06_eV": [4.09, 5.1], "work_function_eV": [4.44, 6.05], "mean_tensile_surface_stress_averaged_over_directions_N_per_m": 0.5, "outer_atoms_move_out_from_slab_middle_A": [{"Sn": -0.7}, {"Se": -0.21}], "moment_within_spheres_of_topmost_atoms_μB": [{"Fe": 3.27}, {"Fe": 3.36}], "their_moment_within_spheres_in_the_crystal_μB": [{"Fe": 3.29}, {"Fe": 3.29}]}, "structure": {"cell": {"a": 5.731, "c": 11.198}, "sites": [["Cu", "4d", 0, 0.5, 0.25], ["Fe", "2a", 0, 0, 0], ["Sn", "2b", 0, 0, 0.5], ["Se", "8i", 0.238, 0.238, 0.1334]], "relaxed_in": "r²SCAN", "starting_structure": "a calculated one from the Materials Project", "slab": {"atoms": 64, "thickness_A": 20.4, "surface_cell": {"a": 6.91, "b": 10.65, "gamma": 101.7}}}, "ground_state": {"method": "r²SCAN", "program": "dft", "energy_above_hull_meV_per_atom": 28, "magnetic_order": "antiferromagnetic"}, "notes_on_the_results": {"notes": ["Relaxing moves Sn atoms by up to 1.3 Å, so the values are of a face that has rearranged, and may no longer end as it was cut.", "The slab has no gap. That may be because its faces have states of their own or charge passes between them, but also because its d or f electrons have filled other orbitals than in the crystal, so all its values are doubtful.", "HSE06 was run on a mesh that is coarse for a slab with no gap, so its band edges are less sure.", "HSE06 changes the step in potential across the face by 0.5 eV, far more than usual, so its band edges are less sure.", "Another cut of this face gives 0.51 J/m², as the mean of its two sides.", "Another cut of this face gives 0.55 J/m².", "The remaining notes are on the crystal's structure and ground state.", "Without a U, the gap in r²SCAN of a compound with moments on an open d shell can be several times too narrow."]}, "run_times": {"this_property": ["The learned potential PET-OMat, first guess at the structure, which DFT may not use (16 atoms): 9 s on 4 vCPUs (AMD EPYC).", "The learned potential PET-OMat, screening and relaxations of candidate slabs, 4 runs (at most 96 atoms): from 59 s (1 face) to 6.3 min (13 faces) on 16 vCPUs, summing to 11 min.", "r²SCAN relaxation in a fixed cell, 14 runs (spin-polarised, cell with vacuum): from 71 s (32 atoms, 9 k-points, 5 steps) to 14 min (64 atoms, 8 k-points, 17 steps) on 16 vCPUs (AMD EPYC), summing to 89 min.", "r²SCAN relaxation in a fixed cell (96 atoms, 18 k-points, spin-polarised, cell with vacuum, 8 steps): 15 min on 32 vCPUs (AMD EPYC).", "r²SCAN single point, 34 runs (spin-polarised): from 28 s (32 atoms, 4 k-points, cell with vacuum) to 15 min (96 atoms, 15 k-points, cell with vacuum) on 16 vCPUs (AMD EPYC), summing to 2.5 h.", "r²SCAN single point, 2 runs (96 atoms, 40 k-points, spin-polarised, cell with vacuum): 15 to 27 min each on 32 vCPUs.", "r²SCAN single point with band energies, 3 runs (spin-polarised, cell with vacuum): from 3.1 min (48 atoms, 16 k-points, bands at 20 k-points) to 20 min (128 atoms, 9 k-points, bands at 14 k-points) on 16 vCPUs (AMD EPYC), summing to 30 min.", "r²SCAN single point with band energies, 2 runs (16 atoms, bands at 1 k-point, spin-polarised): 32 s (3×3×3 k-mesh) and 61 s (64 k-points) on 4 vCPUs (AMD EPYC).", "HSE06 single point with band energies (16 atoms, 3×3×3 k-mesh, bands at 5 k-points, spin-polarised): 1.8 min on 16 vCPUs (AMD EPYC).", "HSE06 single point, 4 runs (spin-polarised, cell with vacuum): from 3.1 min (32 atoms, 4 k-points) to 18 min (48 atoms, 6 k-points) on 16 vCPUs (AMD EPYC), summing to 46 min.", "HSE06 single point (64 atoms, 6 k-points, spin-polarised, cell with vacuum): 9.7 min on 32 vCPUs (AMD EPYC).", "Together these used 123 vCPU-hours.", "These runs were for 7 cuts of its faces together."]}}